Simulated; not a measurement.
{"series": "the O 1s line of O that is bonded to two Al and one Si at an interface, from that of the amorphous Al₂O₃ there, by the stack", "what_changes": "the stack, and the atom's own place and strain", "about": "These values are gathered from the members' own records, and the series may have further members that aren't given here. A pair of members is compared in the methods that have both. The methods disagree on it if two put it in opposite orders, each by more than any stated margin, and it's otherwise too close to tell if one is within that margin. Signs are counted likewise. A percentage is null where the mean size is within the margin. Agreement between methods doesn't show that they're right.", "quantities": [{"quantity": "its shift, in eV", "methods_and_checks": [{"for": ["O109 in a stack of Al₂O₃ on Si(001), 0.9 Å into the amorphous Al₂O₃ from interface 1", "O119 in a stack of Al₂O₃ on Si(001), 1.0 Å into the amorphous Al₂O₃ from interface 2"], "about": "XPS binding energies by ΔSCF in VASP 6.6.1, with plane waves to 420 eV and PAW potentials, in the screened hybrid HSE06, the meta-GGA r²SCAN and the GGA PBEsol, each self-consistent. A binding energy is the total energy with one core electron taken from one atom, less the ground state's, with the atoms held. The valence electrons relax about the hole. The hole is spherical and has no spin, and the other core electrons are frozen, so there are no multiplets, spin–orbit splittings, satellites or widths. The structures were relaxed beforehand in our DFT code's HSE06. The runs have the one k-point (¼, ¼, ¼). The electron leaves the cell, and the hole's periodic images are removed by this study's own solution of Komsa and Pasquarello's model, with the layers' calculated optical permittivities. That leaves a lone hole at its nearest interface, with the thick layer on each side going on for ever, and with any layer of under 8.5 Å between them as it is. No layer has free carriers. Each binding energy is calculated as a difference from the same line in a gas, and put on an absolute scale by the measured O 1s at 539.9 eV in H₂O (as given in Huang, J. Chem. Theory Comput., 20, 7990, 2024). A shift uses no measured value. The valence edge of Si is its bulk's, at the layer's middle in the clean stack, in each functional's own bands, and a crystal's includes spin–orbit coupling. Its distance from this cell's last filled level is our DFT code's, with r²SCAN's for PBEsol. A measurement from the Fermi level is higher by that level's height over the edge. Against measurements, this study's HSE06 values (r²SCAN's at metals) were off on average by 0.32 eV (28.4%) in 55 shifts of atoms at interfaces or defects (with the right sign in 50 of the 51 of 0.3 eV or more), 0.33 eV (12.1%) in 16 shifts between layers (with the right sign in 16 of the 16 of 0.3 eV or more) and 0.42 eV (42% of a typical shift of 1 eV) in 38 lines counted from another element's or from a metal's Fermi level. Our marks are 25% with nine right signs in ten for each of the first two groups, and 0.5 eV for the third. By those, the first misses. Without GeO₂'s values, whose miss led us to change Ge's PAW file, the first group was 0.29 eV (26.6%) off, and the first misses. 49 more measured values have no calculated one. A measured peak's assignment to a bonding is itself often inferred, and some were measured on another shell, as Ga's and Ge's 3d. Of the shifts in the first two groups, O's 12 were 0.50 eV (32.1%) off. As a test of the frozen core, HSE06's shifts between gas molecules were set against all-electron ΔSCF in PySCF: O 1s was, on average over 15 shifts, 0.02 eV (1%) off. Each value is one atom's, in one small model, and atoms of one bonding differ by a few tenths of an eV in a glass. The core is frozen but for the hole."}, {"for": ["O111 in a stack of amorphous Al₂O₃ on amorphous SiO₂, 1.6 Å into the amorphous Al₂O₃ from interface 2", "O219 in a stack of amorphous Al₂O₃ on amorphous SiO₂, 0.8 Å into the amorphous SiO₂ from interface 1"], "about": "XPS binding energies by ΔSCF in VASP 6.6.1, with plane waves to 420 eV and PAW potentials, in the screened hybrid HSE06, the meta-GGA r²SCAN and the GGA PBEsol, each self-consistent. A binding energy is the total energy with one core electron taken from one atom, less the ground state's, with the atoms held. The valence electrons relax about the hole. The hole is spherical and has no spin, and the other core electrons are frozen, so there are no multiplets, spin–orbit splittings, satellites or widths. The structures were relaxed beforehand in our DFT code's HSE06. The runs have the one k-point (¼, ¼, ¼). The electron leaves the cell, and the hole's periodic images are removed by this study's own solution of Komsa and Pasquarello's model, with the layers' calculated optical permittivities. That leaves a lone hole at its nearest interface, with the thick layer on each side going on for ever, and with any layer of under 8.5 Å between them as it is. No layer has free carriers. Each binding energy is calculated as a difference from the same line in a gas, and put on an absolute scale by the measured O 1s at 539.9 eV in H₂O (as given in Huang, J. Chem. Theory Comput., 20, 7990, 2024). A shift uses no measured value. The valence edge of amorphous Al₂O₃ is its bulk's, at the layer's middle in the clean stack, in each functional's own bands, and a crystal's includes spin–orbit coupling. Its distance from this cell's last filled level is our DFT code's, with r²SCAN's for PBEsol. A measurement from the Fermi level is higher by that level's height over the edge. Against measurements, this study's HSE06 values (r²SCAN's at metals) were off on average by 0.32 eV (28.4%) in 55 shifts of atoms at interfaces or defects (with the right sign in 50 of the 51 of 0.3 eV or more), 0.33 eV (12.1%) in 16 shifts between layers (with the right sign in 16 of the 16 of 0.3 eV or more) and 0.42 eV (42% of a typical shift of 1 eV) in 38 lines counted from another element's or from a metal's Fermi level. Our marks are 25% with nine right signs in ten for each of the first two groups, and 0.5 eV for the third. By those, the first misses. Without GeO₂'s values, whose miss led us to change Ge's PAW file, the first group was 0.29 eV (26.6%) off, and the first misses. 49 more measured values have no calculated one. A measured peak's assignment to a bonding is itself often inferred, and some were measured on another shell, as Ga's and Ge's 3d. Of the shifts in the first two groups, O's 12 were 0.50 eV (32.1%) off. As a test of the frozen core, HSE06's shifts between gas molecules were set against all-electron ΔSCF in PySCF: O 1s was, on average over 15 shifts, 0.02 eV (1%) off. Each value is one atom's, in one small model, and atoms of one bonding differ by a few tenths of an eV in a glass. The core is frozen but for the hole."}, {"for": ["O154 in a stack of Al₂O₃ on 4H-SiC(0001), 0.8 Å into the amorphous Al₂O₃ from interface 1"], "about": "XPS binding energies by ΔSCF in VASP 6.6.1, with plane waves to 420 eV and PAW potentials, in the screened hybrid HSE06, the meta-GGA r²SCAN and the GGA PBEsol, each self-consistent. A binding energy is the total energy with one core electron taken from one atom, less the ground state's, with the atoms held. The valence electrons relax about the hole. The hole is spherical and has no spin, and the other core electrons are frozen, so there are no multiplets, spin–orbit splittings, satellites or widths. The structures were relaxed beforehand in our DFT code's HSE06. The runs have the one k-point (¼, ¼, ¼). The electron leaves the cell, and the hole's periodic images are removed by this study's own solution of Komsa and Pasquarello's model, with the layers' calculated optical permittivities. That leaves a lone hole at its nearest interface, with the thick layer on each side going on for ever, and with any layer of under 8.5 Å between them as it is. No layer has free carriers. Each binding energy is calculated as a difference from the same line in a gas, and put on an absolute scale by the measured O 1s at 539.9 eV in H₂O (as given in Huang, J. Chem. Theory Comput., 20, 7990, 2024). A shift uses no measured value. The valence edge of 4H-SiC is its bulk's, at the layer's middle in the clean stack, in each functional's own bands, and a crystal's includes spin–orbit coupling. Its distance from this cell's last filled level is our DFT code's, with r²SCAN's for PBEsol. A measurement from the Fermi level is higher by that level's height over the edge. Against measurements, this study's HSE06 values (r²SCAN's at metals) were off on average by 0.32 eV (28.4%) in 55 shifts of atoms at interfaces or defects (with the right sign in 50 of the 51 of 0.3 eV or more), 0.33 eV (12.1%) in 16 shifts between layers (with the right sign in 16 of the 16 of 0.3 eV or more) and 0.42 eV (42% of a typical shift of 1 eV) in 38 lines counted from another element's or from a metal's Fermi level. Our marks are 25% with nine right signs in ten for each of the first two groups, and 0.5 eV for the third. By those, the first misses. Without GeO₂'s values, whose miss led us to change Ge's PAW file, the first group was 0.29 eV (26.6%) off, and the first misses. 49 more measured values have no calculated one. A measured peak's assignment to a bonding is itself often inferred, and some were measured on another shell, as Ga's and Ge's 3d. Of the shifts in the first two groups, O's 12 were 0.50 eV (32.1%) off. As a test of the frozen core, HSE06's shifts between gas molecules were set against all-electron ΔSCF in PySCF: O 1s was, on average over 15 shifts, 0.02 eV (1%) off. Each value is one atom's, in one small model, and atoms of one bonding differ by a few tenths of an eV in a glass. The core is frozen but for the hole."}, {"for": ["O180 in a stack of amorphous Al₂O₃ on amorphous Si₃N₄, 0.4 Å into the amorphous Al₂O₃ from interface 1"], "about": "XPS binding energies by ΔSCF in VASP 6.6.1, with plane waves to 420 eV and PAW potentials, in the screened hybrid HSE06, the meta-GGA r²SCAN and the GGA PBEsol, each self-consistent. A binding energy is the total energy with one core electron taken from one atom, less the ground state's, with the atoms held. The valence electrons relax about the hole. The hole is spherical and has no spin, and the other core electrons are frozen, so there are no multiplets, spin–orbit splittings, satellites or widths. The structures were relaxed beforehand in our DFT code's HSE06. The runs have the one k-point (¼, ¼, ¼). The electron leaves the cell, and the hole's periodic images are removed by this study's own solution of Komsa and Pasquarello's model, with the layers' calculated optical permittivities. That leaves a lone hole at its nearest interface, with the thick layer on each side going on for ever, and with any layer of under 8.5 Å between them as it is. No layer has free carriers. Each binding energy is calculated as a difference from the same line in a gas, and put on an absolute scale by the measured O 1s at 539.9 eV in H₂O (as given in Huang, J. Chem. Theory Comput., 20, 7990, 2024). A shift uses no measured value. The valence edge of amorphous Si₃N₄ is its bulk's, at the layer's middle in the clean stack, in each functional's own bands, and a crystal's includes spin–orbit coupling. Its distance from this cell's last filled level is our DFT code's, with r²SCAN's for PBEsol. A measurement from the Fermi level is higher by that level's height over the edge. Against measurements, this study's HSE06 values (r²SCAN's at metals) were off on average by 0.32 eV (28.4%) in 55 shifts of atoms at interfaces or defects (with the right sign in 50 of the 51 of 0.3 eV or more), 0.33 eV (12.1%) in 16 shifts between layers (with the right sign in 16 of the 16 of 0.3 eV or more) and 0.42 eV (42% of a typical shift of 1 eV) in 38 lines counted from another element's or from a metal's Fermi level. Our marks are 25% with nine right signs in ten for each of the first two groups, and 0.5 eV for the third. By those, the first misses. Without GeO₂'s values, whose miss led us to change Ge's PAW file, the first group was 0.29 eV (26.6%) off, and the first misses. 49 more measured values have no calculated one. A measured peak's assignment to a bonding is itself often inferred, and some were measured on another shell, as Ga's and Ge's 3d. Of the shifts in the first two groups, O's 12 were 0.50 eV (32.1%) off. As a test of the frozen core, HSE06's shifts between gas molecules were set against all-electron ΔSCF in PySCF: O 1s was, on average over 15 shifts, 0.02 eV (1%) off. Each value is one atom's, in one small model, and atoms of one bonding differ by a few tenths of an eV in a glass. The core is frozen but for the hole."}], "members": [{"member": "O109 in a stack of Al₂O₃ on Si(001), 0.9 Å into the amorphous Al₂O₃ from interface 1", "note": "The disorder of so small a cell leaves a built-in field of about 0.7 V/nm in the film, in HSE06, which shifts its levels with depth.", "HSE06": -0.29, "r²SCAN": -0.32, "PBEsol": -0.33}, {"member": "O111 in a stack of amorphous Al₂O₃ on amorphous SiO₂, 1.6 Å into the amorphous Al₂O₃ from interface 2", "HSE06": 1.32, "r²SCAN": 1.31, "PBEsol": 1.25}, {"member": "O119 in a stack of Al₂O₃ on Si(001), 1.0 Å into the amorphous Al₂O₃ from interface 2", "note": "The disorder of so small a cell leaves a built-in field of about 0.7 V/nm in the film, in HSE06, which shifts its levels with depth.", "HSE06": 0.8, "r²SCAN": 0.76, "PBEsol": 0.69}, {"member": "O154 in a stack of Al₂O₃ on 4H-SiC(0001), 0.8 Å into the amorphous Al₂O₃ from interface 1", "note": "The disorder of so small a cell leaves a built-in field of about 0.9 V/nm in the film, in HSE06, which shifts its levels with depth.", "HSE06": -0.56, "PBEsol": -0.53}, {"member": "O180 in a stack of amorphous Al₂O₃ on amorphous Si₃N₄, 0.4 Å into the amorphous Al₂O₃ from interface 1", "note": "Its offsets depend much on the model, and shouldn't be taken for a real stack's. It puts Al₂O₃'s conduction edge over 1 eV under Si₃N₄'s, where this study's stacks of each on Si imply about 0.3 eV."}, {"member": "O219 in a stack of amorphous Al₂O₃ on amorphous SiO₂, 0.8 Å into the amorphous SiO₂ from interface 1", "HSE06": 0.4, "r²SCAN": 0.39, "PBEsol": 0.4}]}]}